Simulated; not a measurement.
{"formula": "YbMn2Si2", "space_group": "I4/mmm", "property": "vacancy", "of": {"defect": "Mn vacancy", "charge": 0}, "method": {"name": "r²SCAN supercell, relaxed in a fixed cell", "program": "dft", "known_error": "In 25 pure metals the vacancy's energy was 0.3 eV from the measured one on average and up to 1.1 eV off; no alloy or metallic compound was checked, and of magnetic compounds only two oxides, whose O vacancies were 0.3 and 0.9 eV too high."}, "notes": ["It is in an antiferromagnetic supercell of 60 atoms that repeats every 10.4 Å.", "Without a U, a semilocal functional misjudges the 4f shell of Yb. So a vacancy that changes the number of 4f electrons may be 1 eV or more off, and in an oxide one that adds to them is probably too cheap.", "In the compound the chemical potential of Mn is at most its element's, and wherever it is lower, the vacancy costs less by as much.", "The values leave out spin–orbit coupling.", "The remaining notes are on the crystal's structure and ground state.", "r²SCAN binds trivalent Yb too weakly, by about 0.6 eV for each Yb atom beyond its usual error, and divalent YbCl₂ by 0.4, in our tests against measurement. It also puts Yb's filled 4f levels too high, which narrows the gap of a compound of divalent Yb or closes it.", "r²SCAN can give a metal moments that are too large, or that the real one lacks, and can choose the wrong order.", "r²SCAN's large moments on Mn made several metals' volumes over 5% too large in our tests."], "caution": "The crystal's structure or ground state is in some doubt; see the notes after the results.", "values": {"formation_energy_with_its_atom_put_in_its_element_eV": 1.82, "the_same_with_no_atom_moved_eV": 1.89, "element_as": "antiferromagnetic δ-Mn (space group Im-3m, lower in r²SCAN than its usual form)", "change_of_net_moment_muB": 3.4}, "structure": {"cell": {"a": 4.003, "c": 10.434}, "sites": [["Yb", "2a", 0, 0, 0], ["Mn", "4d", 0, 0.5, 0.25], ["Si", "4e", 0, 0, 0.3857]], "relaxed_in": "r²SCAN", "starting_structure": "a calculated one from the Materials Project"}, "ground_state": {"method": "r²SCAN", "program": "dft", "energy_above_hull_meV_per_atom": 0, "magnetic_order": "antiferromagnetic"}, "notes_on_the_results": {"notes": ["Relaxing moves the nearest atoms: 4 Si by 0.09 Å inwards; 4 Mn by 0.03 Å outwards.", "A learned potential (PET-OMat) gave DFT its first guess, and found no other low minimum by pushing the atoms around this vacancy.", "The remaining notes are on the crystal's structure and ground state.", "Spin–orbit coupling takes the ground state's density of states at the Fermi level from 0.56 to 0.90 per eV per atom. So large a change may come from a sharp peak, and is then unreliable."]}, "run_times": {"this_property": ["The learned potential PET-OMat, relaxations of a supercell with a vacancy (59 atoms, 1 defect position): 30 s on 16 vCPUs (AMD EPYC).", "r²SCAN relaxation in a fixed cell, 2 runs (16 k-points, spin-polarised): 39 s (60 atoms, 4 steps) and 49 s (59 atoms, 5 steps) on 16 vCPUs (AMD EPYC).", "r²SCAN single point, 2 runs (5 atoms, spin-polarised): 7 s (192 k-points) and 16 s (1,728 k-points) on 4 vCPUs (AMD EPYC).", "r²SCAN single point, 2 runs (59 atoms, spin-polarised): 30 s (16 k-points) and 3.1 min (144 k-points) on 16 vCPUs (AMD EPYC).", "Together these used 91 vCPU-minutes.", "Its runs, timed or not, include those on the perfect crystal, but not any shared ones behind its element's energy."]}}